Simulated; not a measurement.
{"formula": "Y4C7", "space_group": "P2_1/c", "property": "surface energy and band edges", "of": {"face": "(1 0 0)", "termination": "C, with C (out of YC) at 0.26 Å, Y (out of YC) at 0.40 Å, C at 0.76 Å, 2 Y at 1.84 Å, C at 2.14 Å, C (out of YC) at 2.27 Å, Y (out of YC) at 2.48 Å and 2 C at 2.88 Å beneath it as cut"}, "method": {"name": "r²SCAN on a slab", "program": "dft", "known_error": "In our r²SCAN tests on ten faces, ionisation energies were 0.8 eV too low on average and up to 1.7 (MgO and ZnO), and seven faces' affinities 0.4 eV off on average and up to 1.2; the surface energy is untested."}, "notes": ["The cut isn't flat, but goes round some atoms.", "The Y–Y pairs were taken for bonds by their distances alone. Here those atoms are at most weakly bonded to each other, so those pairs are better read as contacts.", "The slab is bare and stoichiometric. A learned potential (PET-OMat) chose its cut and starting positions, from which r²SCAN relaxed it, with its middle held. A reconstruction may have been missed.", "The remaining notes are on the crystal's structure and ground state.", "In an intermetallic compound, boride, carbide or silicide of a transition metal, the gap in r²SCAN can be too wide as well as too narrow."], "caution": "Some of these results are doubtful; see the notes after them.", "values": {"surface_energy_J_per_m2": 1.29, "ionisation_energy_eV": 3.88, "electron_affinity_eV": 3.04, "gap_at_face_eV": 0.84, "tensile_surface_stress_averaged_over_directions_N_per_m": 0.6, "outer_atoms_move_out_from_slab_middle_A": {"C": -0.25}}, "structure": {"cell": {"a": 3.708, "b": 12.607, "c": 13.778, "beta": 98.74}, "sites": [["Y", "4e", 0.1247, 0.0392, 0.3817], ["Y", "4e", 0.1326, 0.1959, 0.7896], ["Y", "4e", 0.2642, 0.7373, 0.4924], ["Y", "4e", 0.3008, 0.015, 0.1077], ["C", "4e", 0.1674, 0.6405, 0.3243], ["C", "4e", 0.2084, 0.1169, 0.95], ["C", "4e", 0.2456, 0.1101, 0.5484], ["C", "4e", 0.3033, 0.6515, 0.243], ["C", "4e", 0.3749, 0.671, 0.1521], ["C", "4e", 0.4099, 0.5837, 0.7714], ["C", "4e", 0.4147, 0.1043, 0.6396]], "relaxed_in": "r²SCAN", "starting_structure": "a calculated one from the Materials Project", "slab": {"atoms": 220, "thickness_A": 18.3, "surface_cell": {"a": 12.61, "b": 13.78, "gamma": 90.0}}}, "ground_state": {"method": "r²SCAN", "program": "dft", "energy_above_hull_meV_per_atom": 0, "magnetic_order": "none"}, "notes_on_the_results": {"notes": ["A calculation of the band edges in HSE06 failed.", "The surface stress isn't converged with thickness: a thinner slab gives 0.3 N/m.", "The cut breaks 23.0 Y–C (2.50 to 2.90 Å) and 11.5 Y–Y (3.45 to 3.66 Å) bonds per nm², besides 4.6 Y–C (2.93 to 3.06 Å) contacts, for the two new faces together."]}, "run_times": {"this_property": ["The learned potential PET-OMat, first guess at the structure, which DFT may not use (44 atoms): 9 s on 4 vCPUs (AMD EPYC).", "The learned potential PET-OMat, screening and relaxations of candidate slabs, 4 runs: from 3.0 min (at most 128 atoms, 1 face) to 11 min (at most 200 atoms, 7 faces) on 16 vCPUs (AMD EPYC), summing to 25 min.", "r²SCAN relaxation in a fixed cell, 7 runs (cell with vacuum): from 36 s (44 atoms, 12 k-points, 9 steps) to 5.9 min (220 atoms, 4 k-points, 9 steps) on 16 vCPUs (AMD EPYC), summing to 16 min.", "r²SCAN single point, 12 runs: from 15 s (44 atoms, 10 k-points, cell with vacuum) to 4.9 min (88 atoms, 60 k-points, cell with vacuum) on 16 vCPUs, summing to 16 min.", "r²SCAN single point with band energies, 4 runs: from 10 s (44 atoms, 32 k-points, bands at 1 k-point) to 4.5 min (220 atoms, 9 k-points, bands at 12 k-points, cell with vacuum) on 16 vCPUs (AMD EPYC), summing to 6.6 min.", "HSE06 single point with band energies (44 atoms, 28 k-points, bands at 6 k-points): 2.2 min on 32 vCPUs (AMD EPYC).", "HSE06 single point, out of memory (132 atoms, 4 k-points, cell with vacuum): 47 s on 16 vCPUs (AMD EPYC).", "HSE06 single point, 2 runs (44 atoms, cell with vacuum): 23 min (10 k-points) and 25 min (12 k-points) on 16 vCPUs (AMD EPYC).", "Together these used 31 vCPU-hours.", "These runs were for 3 cuts of its faces together."]}}